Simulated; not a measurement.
{"formula": "LaBiO4", "space_group": "C2/c", "property": "point defect", "of": {"defect": "Sn on Bi's site"}, "method": {"name": "HSE06 supercell at one k-point, with the atoms held where r²SCAN left them after a search in PBEsol, and corrected for its size", "program": "VASP 6.6.1, with our DFT code for the band gap and the permittivities, and pydefect 0.10.1 for the correction", "known_error": "Only two deep acceptors' levels were checked, which were 0.06 and 0.13 eV deeper than measured; it binds localised holes less deeply than our study in r²SCAN, by up to 2 eV in the widest gaps."}, "notes": ["Charges from +3 to −1 were calculated, in a supercell of 60 atoms whose images lie 10.5 Å apart. There, at one mean-value k-point, away from Γ, VASP relaxed 20 defect structures with PBEsol, and then, with r²SCAN, the best at each charge that the defect held. A relaxation stops, often at its first step in the second functional, once it is predicted to gain under 4 meV more in the first or 8 meV in the second, and that gain is counted. One that runs out of steps may have up to 50 meV left. The size correction (after Kumagai and Oba) uses a static permittivity of 14 to 22 by axis.", "This Sn has no valence electron left to give once the defect's charge is −1, so at +3 the further holes are on the host's atoms. Only the nearest neighbours are listed, so longer bonds may be left out.", "In such a compound of Bi, HSE06's gap may be too wide as well as too narrow, and the levels' depths err with it.", "The remaining notes are on the crystal's structure and ground state.", "The gap in r²SCAN is typically 20 to 30% too narrow, by our tests."], "caution": "Some of these results are doubtful; see the notes after them.", "values": {"host_band_gap_eV": 2.45, "stable_charges": [3, 0, -1], "transition_levels": [{"charges": "+3/0", "above_valence_band_eV": 1.13, "below_conduction_band_eV": 1.32}, {"charges": "0/-1", "above_valence_band_eV": 1.16, "below_conduction_band_eV": 1.3}]}, "structure": {"cell": {"a": 7.433, "b": 11.575, "c": 5.333, "beta": 128.98}, "sites": [["La", "4e", 0, 0.139, 0.25], ["Bi", "4e", 0, 0.5952, 0.25], ["O", "8f", 0.159, 0.2882, 0.6624], ["O", "8f", 0.2306, 0.4706, 0.2215]], "relaxed_in": "r²SCAN", "starting_structure": "a calculated one from the Open Quantum Materials Database"}, "ground_state": {"method": "r²SCAN", "program": "our DFT code", "energy_above_hull_meV_per_atom": 18, "magnetic_order": "none"}, "notes_on_the_results": {"notes": ["VASP then ran HSE06 on six of the defect's structures and on the perfect cell, with the atoms held. Those are the states that were stable in r²SCAN or might become so, and the hybrid hasn't tested any other charge. The valence-band top is the perfect cell's highest level, moved by r²SCAN's step from its k-point to the true top, and the gap of 2.5 eV is HSE06's by our DFT code. These values leave out spin–orbit coupling, which widens the ground state's gap by 0.03 eV.", "As the Fermi level rises through the gap, the defect's charge goes from +3 to 0, then −1. (+3/0) lies 1.13 eV above the valence-band top and 1.32 eV below the conduction-band bottom. It takes more than one electron at once (negative U), and there the charge +2 lies 0.18 eV higher and +1 lies 0.25 eV higher. (0/−1) lies 1.16 eV above the valence-band top and 1.30 eV below the conduction-band bottom.", "Counting from the valence-band top, the study from r²SCAN's energies, in the same gap, has (+3/0) at 1.00 eV; (0/−1) at 1.17 eV. That study's energy at a charge of 0 isn't plain r²SCAN's, whose self-interaction tends to spread a carrier. The trapped hole's energy is taken from its orbital, as calculated in the same structure without that carrier.", "At a charge of −1, it has 6 O at 2.01 to 2.29 Å, where Bi had 6 O at 2.03 to 2.32 Å. At a charge of 0, with one unpaired electron and 80% of the atoms' spin on one O, it has 6 O at 2.00 to 2.27 Å, where Bi had 6 O at 2.03 to 2.32 Å. At a charge of +3, it has 5 O at 2.00 to 2.09 Å, where Bi had 6 O at 2.03 to 2.32 Å (of which 1 O is now 2.82 Å away), and lies 0.6 Å off the site, and one O atom has moved 1.8 Å off its site, and two O have formed a bond of 1.43 Å.", "At a charge of +2, HSE06 leaves a force of 1.9 eV/Å, net of any in the perfect cell, on an atom of a localised state that misses being stable by 0.18 eV, so that state might gain up to some tenths of an eV by relaxing. With self-interaction taken out, the study in r²SCAN traps a hole 1.17 eV from the valence-band top, at a charge of 0. Methods can differ by half an eV or more on such a carrier, even on one structure.", "The remaining notes are on the crystal's structure and ground state.", "The crystal lies 18 meV per atom above another structure of this formula, one from our own calculations in space group P2_1/c."]}, "run_times": {"this_property": ["Our DFT code, r²SCAN single point (12 atoms, 48 k-points): 10 s on 4 vCPUs (AMD EPYC).", "Our DFT code, HSE06 single point with band energies (12 atoms, 90 k-points, bands at 1 k-point): 98 s on 16 vCPUs (AMD EPYC).", "Our DFT code, r²SCAN single point with band energies (12 atoms, 128 k-points, bands at 4 k-points): 13 s on 4 vCPUs (AMD EPYC).", "Our DFT code, r²SCAN DFPT Γ-point phonons, permittivity and Born charges with their ground state (12 atoms, 90 k-points, further k-points of its own for the field's response): 91 s on 16 vCPUs (AMD EPYC).", "pydefect, finite-size charge corrections, 33 runs: 2 to 3 s each on 4 vCPUs, summing to 78 s.", "Its runs, timed or not, include those on the perfect crystal, and the semilocal search for the defect's structures."]}}